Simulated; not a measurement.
{"formula": "K4Ce3PuS8", "space_group": "R-3m", "property": "a calculation that gave no result", "of": {"calculation": "the phonons' Boltzmann equation", "settings": {"functional": "r2SCAN", "temperature": 300, "grain": 100}}, "method": {"name": "the phonons' Boltzmann equation, for the crystal as relaxed in r²SCAN+rVV10", "program": "dft"}, "notes": ["The remaining notes are on the crystal's structure and ground state.", "r²SCAN leaves the 4f electron of trivalent Ce at the Fermi level, which can make an insulator a metal. A partly filled 4f shell has several states in r²SCAN, and a calculation can end in one that is up to 0.1 eV per atom above the lowest.", "A partly filled 5f shell has several states in r²SCAN, and a calculation can end in one that is up to 0.1 eV per atom above the lowest, with another gap and another ranking of the magnetic orders.", "r²SCAN puts the filled 5f levels of plutonium too high and the empty ones too low, so the real gap may be much wider than r²SCAN's.", "The ground state's two gaps alone don't show whether spin–orbit coupling has inverted the bands.", "r²SCAN+rVV10 can choose the wrong magnetic order, or give one to a crystal that really has none."], "caution": "The crystal's structure or ground state is in some doubt; see the notes after the results.", "structure": {"cell": {"a": 8.391, "c": 21.728}, "sites": [["K", "3a", 0, 0, 0], ["K", "9e", 0.5, 0, 0], ["Ce", "9d", 0.5, 0, 0.5], ["Pu", "3b", 0, 0, 0.5], ["S", "6c", 0, 0, 0.2371], ["S", "18h", 0.164, 0.836, 0.5694]], "relaxed_in": "r²SCAN+rVV10", "starting_structure": "a calculated one from the Alexandria database"}, "ground_state": {"method": "r²SCAN+rVV10", "program": "dft", "energy_above_hull_meV_per_atom": 0, "magnetic_order": "ferrimagnetic"}, "notes_on_the_results": {"notes": ["The conductivity isn't settled, since in 2 of the first 2 pairs of displaced supercells the electrons settled with other magnetic moments than the crystal's at rest.", "The remaining notes are on the crystal's structure and ground state.", "The ground state's moments on plutonium are the spins alone, without the orbital moments that spin–orbit coupling brings. The real moments on plutonium, and their order, may be quite different, or they may vanish.", "A distortion to a lower symmetry strains the crystal by up to 0.2%, which is averaged out in the structure that is given."]}, "run_times": {"this_calculation": ["Drawing of randomly displaced supercells: 1 s on 4 vCPUs (AMD EPYC).", "r²SCAN+rVV10 single point, with its SCF unconverged, 6 runs (spin-polarised): from 22 min (48 atoms, 18 k-points) to 2.1 h (80 atoms, 12 k-points) on 16 vCPUs, summing to 5.7 h.", "r²SCAN+rVV10 single point, with its SCF unconverged (48 atoms, 18 k-points, spin-polarised): 91 min on 32 vCPUs (AMD EPYC).", "r²SCAN+rVV10 single point, 2 runs (spin-polarised): 88 min (80 atoms, 12 k-points) and 1.7 h (48 atoms, 18 k-points) on 32 vCPUs.", "r²SCAN+rVV10 single point, out of memory (80 atoms, 12 k-points, spin-polarised): 1 s on 32 vCPUs (Intel Xeon).", "Together these used 241 vCPU-hours."]}}